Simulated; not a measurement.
{"series": "Be on In in InSb", "what_changes": "the dopant's concentration, and with it the shape of its ordered array", "about": "These values are gathered from the members' own records, and the series may have further members that aren't given here. A pair of members is compared in the methods that have both. The methods disagree on it if two put it in opposite orders, each by more than any stated margin, and it's otherwise too close to tell if one is within that margin. Signs are counted likewise. A percentage is null where the mean size is within the margin. Agreement between methods doesn't show that they're right.", "quantities": [{"quantity": "free electrons for each dopant, with holes negative", "methods_and_checks": ["Plane-wave PAW calculations in VASP 6.6.1 (our patched build) of ordered supercells with the undoped lattice, on r²SCAN's structures (with rVV10 in a layered host), with no spin–orbit coupling. Our own script unfolds their bands onto the host's."], "members": [{"member": "1.56% of the In sites (2.3×10²⁰ cm⁻³)", "r²SCAN": -1.0, "TASK": -1.0, "LAK": -1.0}, {"member": "3.12% of the In sites (4.5×10²⁰ cm⁻³)", "HSE06": -1.0, "r²SCAN": -1.0, "TASK": -1.0, "LAK": -1.0}, {"member": "6.25% of the In sites (9.0×10²⁰ cm⁻³)", "HSE06": -1.0, "r²SCAN": -1.0, "TASK": -1.0, "LAK": -1.0}], "agreement": {"margin": 0.15, "all methods": {"on_each_member's_sign": {"agree": 3, "disagree": 0}, "on_each_pair's_order": {"agree": 0, "disagree": 0, "too_close_to_tell": 3}}, "TASK against r²SCAN": {"on_each_member's_sign": {"agree": 3, "disagree": 0}, "on_each_pair's_order": {"agree": 0, "disagree": 0, "too_close_to_tell": 3}, "mean_difference": 0.0, "mean_absolute_difference_as_percent_of_the_mean_size": 0.0, "mean_absolute_difference_in_changes_between_members_as_percent_of_their_mean_size": null}, "LAK against r²SCAN": {"on_each_member's_sign": {"agree": 3, "disagree": 0}, "on_each_pair's_order": {"agree": 0, "disagree": 0, "too_close_to_tell": 3}, "mean_difference": 0.0, "mean_absolute_difference_as_percent_of_the_mean_size": 0.0, "mean_absolute_difference_in_changes_between_members_as_percent_of_their_mean_size": null}, "HSE06 against r²SCAN": {"on_each_member's_sign": {"agree": 2, "disagree": 0}, "on_each_pair's_order": {"agree": 0, "disagree": 0, "too_close_to_tell": 1}, "mean_difference": 0.0, "mean_absolute_difference_as_percent_of_the_mean_size": 0.0, "mean_absolute_difference_in_changes_between_members_as_percent_of_their_mean_size": null}}}, {"quantity": "the change in the gap between the host's band edges, at the undoped lattice, in eV", "methods_and_checks": ["Plane-wave PAW calculations in VASP 6.6.1 (our patched build) of ordered supercells with the undoped lattice, on r²SCAN's structures (with rVV10 in a layered host), with no spin–orbit coupling. Our own script unfolds their bands onto the host's. None of these functionals has the carriers' dynamical screening, which narrows a real doped crystal's gap, and only the hybrid has part of their exchange. The gap's narrowing by carriers missed our check: for Si in β-Ga₂O₃ and Zn in GaAs, HSE06 gave only about 12% of that inferred from measurements, and the meta-GGAs about 5%. For 11 isovalent dopants in tetrahedral hosts and In₂O₃, HSE06's change of gap, with the lattice free, always had the measured sign, and a median error of 0.02 eV, or 18% (15 to 34% in the meta-GGAs). It missed our check on the differences between one host's dopants. The array's shape matters. For 147 dopants in two shapes of cell, scaled to one concentration, r²SCAN's change of gap differed by a median of 0.012 eV (28% of it), and for one in ten by over 0.04 eV, or more than its own size. The edges are the host's own, at Γ and at Γ, and each is the mean of any states that the dopant splits, at one k-point of the cell. Its own states, a split-off one or another valley may lie further into the gap."], "members": [{"member": "1.56% of the In sites (2.3×10²⁰ cm⁻³)", "r²SCAN": 0.015, "TASK": 0.015, "LAK": 0.006}, {"member": "3.12% of the In sites (4.5×10²⁰ cm⁻³)", "HSE06": 0.011, "r²SCAN": 0.031, "TASK": 0.033, "LAK": 0.014}, {"member": "6.25% of the In sites (9.0×10²⁰ cm⁻³)", "HSE06": 0.026, "r²SCAN": 0.059, "TASK": 0.064, "LAK": 0.025}], "agreement": {"margin": 0.01, "all methods": {"on_each_member's_sign": {"agree": 2, "disagree": 0, "too_close_to_tell": 1}, "on_each_pair's_order": {"agree": 2, "disagree": 0, "too_close_to_tell": 1}}, "TASK against r²SCAN": {"on_each_member's_sign": {"agree": 3, "disagree": 0}, "on_each_pair's_order": {"agree": 3, "disagree": 0}, "mean_difference": 0.00233, "mean_absolute_difference_as_percent_of_the_mean_size": 6.7, "mean_absolute_difference_in_changes_between_members_as_percent_of_their_mean_size": 11.4}, "LAK against r²SCAN": {"on_each_member's_sign": {"agree": 2, "disagree": 0, "too_close_to_tell": 1}, "on_each_pair's_order": {"agree": 2, "disagree": 0, "too_close_to_tell": 1}, "mean_difference": -0.02, "mean_absolute_difference_as_percent_of_the_mean_size": 57.1, "mean_absolute_difference_in_changes_between_members_as_percent_of_their_mean_size": 56.8}, "HSE06 against r²SCAN": {"on_each_member's_sign": {"agree": 2, "disagree": 0}, "on_each_pair's_order": {"agree": 1, "disagree": 0}, "mean_difference": -0.0265, "mean_absolute_difference_as_percent_of_the_mean_size": 58.9, "mean_absolute_difference_in_changes_between_members_as_percent_of_their_mean_size": 46.4}}}, {"quantity": "the change in the gap once the lattice is free, in eV", "methods_and_checks": ["Plane-wave PAW calculations in VASP 6.6.1 (our patched build) of ordered supercells with the undoped lattice, on r²SCAN's structures (with rVV10 in a layered host), with no spin–orbit coupling. Our own script unfolds their bands onto the host's. None of these functionals has the carriers' dynamical screening, which narrows a real doped crystal's gap, and only the hybrid has part of their exchange. The gap's narrowing by carriers missed our check: for Si in β-Ga₂O₃ and Zn in GaAs, HSE06 gave only about 12% of that inferred from measurements, and the meta-GGAs about 5%. For 11 isovalent dopants in tetrahedral hosts and In₂O₃, HSE06's change of gap, with the lattice free, always had the measured sign, and a median error of 0.02 eV, or 18% (15 to 34% in the meta-GGAs). It missed our check on the differences between one host's dopants. The array's shape matters. For 147 dopants in two shapes of cell, scaled to one concentration, r²SCAN's change of gap differed by a median of 0.012 eV (28% of it), and for one in ten by over 0.04 eV, or more than its own size. The edges are the host's own, at Γ and at Γ, and each is the mean of any states that the dopant splits, at one k-point of the cell. Its own states, a split-off one or another valley may lie further into the gap. To that is added the undoped host's change of gap, in r²SCAN, under the strain that would free the doped cell."], "members": [{"member": "1.56% of the In sites (2.3×10²⁰ cm⁻³)", "r²SCAN": 0.059, "TASK": 0.059, "LAK": 0.05}, {"member": "3.12% of the In sites (4.5×10²⁰ cm⁻³)", "HSE06": 0.097, "r²SCAN": 0.117, "TASK": 0.119, "LAK": 0.099}, {"member": "6.25% of the In sites (9.0×10²⁰ cm⁻³)", "HSE06": 0.196, "r²SCAN": 0.229, "TASK": 0.235, "LAK": 0.196}], "agreement": {"margin": 0.01, "all methods": {"on_each_member's_sign": {"agree": 3, "disagree": 0}, "on_each_pair's_order": {"agree": 3, "disagree": 0}}, "TASK against r²SCAN": {"on_each_member's_sign": {"agree": 3, "disagree": 0}, "on_each_pair's_order": {"agree": 3, "disagree": 0}, "mean_difference": 0.00267, "mean_absolute_difference_as_percent_of_the_mean_size": 2.0, "mean_absolute_difference_in_changes_between_members_as_percent_of_their_mean_size": 3.5}, "LAK against r²SCAN": {"on_each_member's_sign": {"agree": 3, "disagree": 0}, "on_each_pair's_order": {"agree": 3, "disagree": 0}, "mean_difference": -0.02, "mean_absolute_difference_as_percent_of_the_mean_size": 14.8, "mean_absolute_difference_in_changes_between_members_as_percent_of_their_mean_size": 14.1}, "HSE06 against r²SCAN": {"on_each_member's_sign": {"agree": 2, "disagree": 0}, "on_each_pair's_order": {"agree": 1, "disagree": 0}, "mean_difference": -0.0265, "mean_absolute_difference_as_percent_of_the_mean_size": 15.3, "mean_absolute_difference_in_changes_between_members_as_percent_of_their_mean_size": 11.6}}}, {"quantity": "the Fermi level's depth into the valence band, in eV", "methods_and_checks": ["Plane-wave PAW calculations in VASP 6.6.1 (our patched build) of ordered supercells with the undoped lattice, on r²SCAN's structures (with rVV10 in a layered host), with no spin–orbit coupling. Our own script unfolds their bands onto the host's. The rise of the absorption edge, or of the Fermi level over the valence edge, missed our check: for 10 donors in oxides and GaN, HSE06's was always above the measured one, by a median of 0.24 eV, or 82%, and the meta-GGAs' by 0.23 to 0.29 eV. It had the right order in 39 of the 41 pairs of one lab's samples that differ by over 0.05 eV. Between two shapes of cell, for 120 donors and acceptors in r²SCAN, the dopant's effect on the Fermi level differed by a median of 0.006 eV (2% of its depth), and for one in ten by over 0.04 eV (9%). Its effect on the mass differed by under 4% of the mass for nine in ten."], "members": [{"member": "1.56% of the In sites (2.3×10²⁰ cm⁻³)", "r²SCAN": 0.124, "TASK": 0.131, "LAK": 0.124}, {"member": "3.12% of the In sites (4.5×10²⁰ cm⁻³)", "HSE06": 0.2, "r²SCAN": 0.193, "TASK": 0.204, "LAK": 0.193}, {"member": "6.25% of the In sites (9.0×10²⁰ cm⁻³)", "HSE06": 0.307, "r²SCAN": 0.296, "TASK": 0.313, "LAK": 0.296}], "agreement": {"margin": 0.03, "all methods": {"on_each_member's_sign": {"agree": 3, "disagree": 0}, "on_each_pair's_order": {"agree": 3, "disagree": 0}}, "TASK against r²SCAN": {"on_each_member's_sign": {"agree": 3, "disagree": 0}, "on_each_pair's_order": {"agree": 3, "disagree": 0}, "mean_difference": 0.0117, "mean_absolute_difference_as_percent_of_the_mean_size": 5.7, "mean_absolute_difference_in_changes_between_members_as_percent_of_their_mean_size": 5.8}, "LAK against r²SCAN": {"on_each_member's_sign": {"agree": 3, "disagree": 0}, "on_each_pair's_order": {"agree": 3, "disagree": 0}, "mean_difference": 0.0, "mean_absolute_difference_as_percent_of_the_mean_size": 0.0, "mean_absolute_difference_in_changes_between_members_as_percent_of_their_mean_size": 0.0}, "HSE06 against r²SCAN": {"on_each_member's_sign": {"agree": 2, "disagree": 0}, "on_each_pair's_order": {"agree": 1, "disagree": 0}, "mean_difference": 0.009, "mean_absolute_difference_as_percent_of_the_mean_size": 3.7, "mean_absolute_difference_in_changes_between_members_as_percent_of_their_mean_size": 3.9}}}, {"quantity": "the holes' optical mass, in free electron masses", "methods_and_checks": ["Plane-wave PAW calculations in VASP 6.6.1 (our patched build) of ordered supercells with the undoped lattice, on r²SCAN's structures (with rVV10 in a layered host), with no spin–orbit coupling. Our own script unfolds their bands onto the host's. The masses missed our check against measured plasma energies: for 10 pairs of host and dopant, HSE06's median error was 32%, and the meta-GGAs' 19 to 34%. In HSE06, Mo in In₂O₃ got no mass, and counts as a miss. P in Ge was within 1%, Sn in In₂O₃ about 10% too light, C in GaAs 45% too heavy, and Nb in SrTiO₃ 65% too light. Two labs' masses for Al in ZnO themselves differ by a factor of 1.8. Between two shapes of cell, for 120 donors and acceptors in r²SCAN, the dopant's effect on the Fermi level differed by a median of 0.006 eV (2% of its depth), and for one in ten by over 0.04 eV (9%). Its effect on the mass differed by under 4% of the mass for nine in ten."], "members": [{"member": "1.56% of the In sites (2.3×10²⁰ cm⁻³)", "r²SCAN": 0.359, "TASK": 0.348, "LAK": 0.365}, {"member": "3.12% of the In sites (4.5×10²⁰ cm⁻³)", "HSE06": 0.368, "r²SCAN": 0.376, "TASK": 0.364, "LAK": 0.38}, {"member": "6.25% of the In sites (9.0×10²⁰ cm⁻³)", "HSE06": 0.397, "r²SCAN": 0.407, "TASK": 0.394, "LAK": 0.411}], "agreement": {"margin": 0.03, "all methods": {"on_each_member's_sign": {"agree": 3, "disagree": 0}, "on_each_pair's_order": {"agree": 1, "disagree": 0, "too_close_to_tell": 2}}, "TASK against r²SCAN": {"on_each_member's_sign": {"agree": 3, "disagree": 0}, "on_each_pair's_order": {"agree": 1, "disagree": 0, "too_close_to_tell": 2}, "mean_difference": -0.012, "mean_absolute_difference_as_percent_of_the_mean_size": 3.2, "mean_absolute_difference_in_changes_between_members_as_percent_of_their_mean_size": 4.2}, "LAK against r²SCAN": {"on_each_member's_sign": {"agree": 3, "disagree": 0}, "on_each_pair's_order": {"agree": 2, "disagree": 0, "too_close_to_tell": 1}, "mean_difference": 0.00467, "mean_absolute_difference_as_percent_of_the_mean_size": 1.2, "mean_absolute_difference_in_changes_between_members_as_percent_of_their_mean_size": 4.2}, "HSE06 against r²SCAN": {"on_each_member's_sign": {"agree": 2, "disagree": 0}, "on_each_pair's_order": {"agree": 0, "disagree": 0, "too_close_to_tell": 1}, "mean_difference": -0.009, "mean_absolute_difference_as_percent_of_the_mean_size": 2.3, "mean_absolute_difference_in_changes_between_members_as_percent_of_their_mean_size": 6.5}}}, {"quantity": "the holes' optical mass over that of the undoped host's rigid bands with as many, less one, in %", "methods_and_checks": ["Plane-wave PAW calculations in VASP 6.6.1 (our patched build) of ordered supercells with the undoped lattice, on r²SCAN's structures (with rVV10 in a layered host), with no spin–orbit coupling. Our own script unfolds their bands onto the host's. Between two shapes of cell, for 120 donors and acceptors in r²SCAN, the dopant's effect on the Fermi level differed by a median of 0.006 eV (2% of its depth), and for one in ten by over 0.04 eV (9%). Its effect on the mass differed by under 4% of the mass for nine in ten."], "members": [{"member": "1.56% of the In sites (2.3×10²⁰ cm⁻³)", "r²SCAN": 1.0, "TASK": 1.0, "LAK": 1.0}, {"member": "3.12% of the In sites (4.5×10²⁰ cm⁻³)", "HSE06": 2.0, "r²SCAN": 2.0, "TASK": 2.0, "LAK": 2.0}, {"member": "6.25% of the In sites (9.0×10²⁰ cm⁻³)", "HSE06": 2.0, "r²SCAN": 3.0, "TASK": 3.0, "LAK": 3.0}], "agreement": {"margin": 8.0, "all methods": {"on_each_member's_sign": {"agree": 0, "disagree": 0, "too_close_to_tell": 3}, "on_each_pair's_order": {"agree": 0, "disagree": 0, "too_close_to_tell": 3}}, "TASK against r²SCAN": {"on_each_member's_sign": {"agree": 0, "disagree": 0, "too_close_to_tell": 3}, "on_each_pair's_order": {"agree": 0, "disagree": 0, "too_close_to_tell": 3}, "mean_difference": 0.0, "mean_absolute_difference_as_percent_of_the_mean_size": null, "mean_absolute_difference_in_changes_between_members_as_percent_of_their_mean_size": null}, "LAK against r²SCAN": {"on_each_member's_sign": {"agree": 0, "disagree": 0, "too_close_to_tell": 3}, "on_each_pair's_order": {"agree": 0, "disagree": 0, "too_close_to_tell": 3}, "mean_difference": 0.0, "mean_absolute_difference_as_percent_of_the_mean_size": null, "mean_absolute_difference_in_changes_between_members_as_percent_of_their_mean_size": null}, "HSE06 against r²SCAN": {"on_each_member's_sign": {"agree": 0, "disagree": 0, "too_close_to_tell": 2}, "on_each_pair's_order": {"agree": 0, "disagree": 0, "too_close_to_tell": 1}, "mean_difference": -0.5, "mean_absolute_difference_as_percent_of_the_mean_size": null, "mean_absolute_difference_in_changes_between_members_as_percent_of_their_mean_size": null}}}, {"quantity": "the rise of the vertical absorption edge with holes, at the undoped lattice, in eV", "methods_and_checks": ["Plane-wave PAW calculations in VASP 6.6.1 (our patched build) of ordered supercells with the undoped lattice, on r²SCAN's structures (with rVV10 in a layered host), with no spin–orbit coupling. Our own script unfolds their bands onto the host's. None of these functionals has the carriers' dynamical screening, which narrows a real doped crystal's gap, and only the hybrid has part of their exchange. The rise of the absorption edge, or of the Fermi level over the valence edge, missed our check: for 10 donors in oxides and GaN, HSE06's was always above the measured one, by a median of 0.24 eV, or 82%, and the meta-GGAs' by 0.23 to 0.29 eV. It had the right order in 39 of the 41 pairs of one lab's samples that differ by over 0.05 eV."], "members": [{"member": "1.56% of the In sites (2.3×10²⁰ cm⁻³)", "r²SCAN": 0.259, "TASK": 0.265, "LAK": 0.242}, {"member": "3.12% of the In sites (4.5×10²⁰ cm⁻³)", "HSE06": 0.392, "r²SCAN": 0.41, "TASK": 0.42, "LAK": 0.382}, {"member": "6.25% of the In sites (9.0×10²⁰ cm⁻³)", "HSE06": 0.607, "r²SCAN": 0.633, "TASK": 0.652, "LAK": 0.585}], "agreement": {"margin": 0.03, "all methods": {"on_each_member's_sign": {"agree": 3, "disagree": 0}, "on_each_pair's_order": {"agree": 3, "disagree": 0}}, "TASK against r²SCAN": {"on_each_member's_sign": {"agree": 3, "disagree": 0}, "on_each_pair's_order": {"agree": 3, "disagree": 0}, "mean_difference": 0.0117, "mean_absolute_difference_as_percent_of_the_mean_size": 2.7, "mean_absolute_difference_in_changes_between_members_as_percent_of_their_mean_size": 3.5}, "LAK against r²SCAN": {"on_each_member's_sign": {"agree": 3, "disagree": 0}, "on_each_pair's_order": {"agree": 3, "disagree": 0}, "mean_difference": -0.031, "mean_absolute_difference_as_percent_of_the_mean_size": 7.1, "mean_absolute_difference_in_changes_between_members_as_percent_of_their_mean_size": 8.3}, "HSE06 against r²SCAN": {"on_each_member's_sign": {"agree": 2, "disagree": 0}, "on_each_pair's_order": {"agree": 1, "disagree": 0}, "mean_difference": -0.022, "mean_absolute_difference_as_percent_of_the_mean_size": 4.2, "mean_absolute_difference_in_changes_between_members_as_percent_of_their_mean_size": 3.6}}}, {"quantity": "the lattice's mean linear strain over the dopants' density, in Å³", "methods_and_checks": ["r²SCAN in VASP 6.6.1 (our patched build): the stress of an ordered supercell, relaxed at the undoped lattice, over the host's stiffness. Against measured lattices, for 17 dopants in Si, Ge, diamond, GaAs, GaSb and two oxides, the median error in the strain over the dopants' density was 0.25 Å³, or 9%, with every sign right, which passed our check. In those oxides, Nb's in SrTiO₃ was 1% too large, and Sn's in In₂O₃ 37% too small. It has no layered host."], "members": [{"member": "1.56% of the In sites (2.3×10²⁰ cm⁻³)", "r²SCAN": -10.69}, {"member": "3.12% of the In sites (4.5×10²⁰ cm⁻³)", "r²SCAN": -10.42}, {"member": "6.25% of the In sites (9.0×10²⁰ cm⁻³)", "r²SCAN": -10.34}]}]}